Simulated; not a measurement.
{"formula": "ZrNiCd", "space_group": "Cmcm", "property": "relaxed structure and formation energy", "method": {"name": "r²SCAN", "program": "dft", "known_error": "On alloys and other crystals with few anions or none in our tests, it missed measured formation enthalpies by 0.05 eV per atom and volumes by 1.5% on average. Its competing phases and elements may have used any of our builds. Put on one zero, their energies agreed within 0.13 meV per atom in nine of ten, but about one magnetic run in fifty ended in another state."}, "notes": ["A learned potential took the relaxation's first steps, and DFT finished it. No distortion of lower symmetry was looked for, except any that an order of spins or orbitals brings, so the crystal may be unstable against one.", "The hull is built from a list of measured and predicted phases of these elements, in the same method. Most of those were relaxed by a learned potential and then loosely by DFT, which in a few left the potential's cell as it was.", "In our tests the cohesive energies of 22 transition metals missed by 0.4 eV per atom on average, and a compound carries its elements' errors in proportion.", "The states at the Fermi level are averaged over about 0.1 eV.", "The formation energy is relative to ω-Zr (lower in r²SCAN than its usual form), ferromagnetic fcc Ni and hcp Cd.", "Our list of phases has no other structure of this formula, so none was compared."], "values": {"formation_energy_eV_per_atom": -0.368, "energy_above_hull_meV_per_atom": 0, "cohesive_energy_eV_per_atom": 4.17, "band_gap_eV": 0.0, "states_at_fermi_level_per_eV_per_atom": 0.39, "unenhanced_sommerfeld_coefficient_mJ_per_K2_per_mol_of_atoms": 0.93, "density_g_per_cm3": 8.11, "volume_Å3_per_atom": 17.9, "magnetic_order": "none", "dimensions_of_bonding": 3, "is_polar": false, "nearest_neighbours_Å": {"Ni–Ni": 2.49, "Ni–Cd": 2.64, "Zr–Ni": 2.66}, "neighbours": {"Zr": "6 Ni (4 at 2.66 and 2 at 2.70 Å), 5 Cd (4 at 3.25 and 1 at 3.44 Å) and 4 Zr (2 at 3.27 and 2 at 3.44 Å)", "Ni": "2 Ni at 2.49 Å, 1 Cd at 2.64 Å and 6 Zr (4 at 2.66 and 2 at 2.70 Å)", "Cd": "1 Ni at 2.64 Å, 6 Cd (4 at 2.97 and 2 at 3.27 Å) and 5 Zr (4 at 3.25 and 1 at 3.44 Å) [cuboctahedron]"}, "lowest_mixture_of_other_formulas": [{"formula": "Zr2Ni2Cd", "space_group": "P4/mbm", "share_of_atoms": 0.833, "formation_energy_eV_per_atom": -0.421, "structure_is_from": "OQMD"}, {"formula": "Cd", "share_of_atoms": 0.167}], "energy_above_that_mixture_meV_per_atom": -18}, "structure": {"cell": {"a": 3.268, "b": 16.439, "c": 3.997}, "sites": [["Zr", "4c", 0, 0.0852, 0.25], ["Ni", "4c", 0, 0.4548, 0.25], ["Cd", "4c", 0, 0.2944, 0.25]], "relaxed_in": "r²SCAN", "before_relaxation": {"source": "a calculated one from the Open Quantum Materials Database", "space_group": "Cmcm", "cell": {"a": 3.288, "b": 16.545, "c": 4.034}, "sites": [["Zr", "4c", 0, 0.0856, 0.25], ["Ni", "4c", 0, 0.4552, 0.25], ["Cd", "4c", 0, 0.2947, 0.25]]}}, "notes_on_the_results": {"notes": ["The relaxed crystal is itself among the listed phases, one from OQMD.", "No lower state came from starting with parallel or opposed spins."]}, "run_times": {"relaxation_and_ground_state": ["The learned potential PET-OMat, first guess at the structure, which DFT may not use (6 atoms): 9 s on 4 vCPUs (Intel Xeon).", "r²SCAN single point, 12 runs: from 7 s (6 atoms, 384 k-points, light settings) to 64 s (12 atoms, 192 k-points, spin-polarised, light settings) on 4 vCPUs, summing to 4.5 min.", "r²SCAN relaxation (6 atoms, 384 k-points, 5 steps): 10 s on 4 vCPUs (Intel Xeon 6975P-C).", "r²SCAN relaxation (6 atoms, 810 k-points, 3 steps): 6 s on 16 vCPUs (AMD EPYC).", "r²SCAN single point with band energies (6 atoms, 400 k-points, bands at 346 k-points): 27 s on 4 vCPUs (Intel Xeon 6975P-C).", "Together these used 23 vCPU-minutes."]}}